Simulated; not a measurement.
{"formula": "Na2Tl3OsO6", "space_group": "C2/m", "property": "plasma frequency and Fermi velocity", "method": {"name": "r²SCAN", "program": "The DFT code and BoltzTraP2 26.3.1", "known_error": "In our tests on 28 metals, its plasma frequencies missed the measured ones by 13% in the median and were mostly too high, most of all in the magnets Fe and FeSn, at 1.7 and 2.6 times the measured."}, "notes": ["BoltzTraP2 interpolated the bands from 880 irreducible k-points. The sums over the Fermi surface are at 300 K, without spin–orbit coupling. The plasma frequency is Drude's, unscreened. All electrons are taken to have one mean free path λ, which isn't calculated. Correlations that make electrons heavier are left out.", "These are the figures of the magnetic order that is given, and can change much with that order.", "The remaining notes are on the crystal's structure and ground state.", "Without a U, r²SCAN can turn an insulating oxide or halide with moments into a metal.", "The magnetic orders were compared without spin–orbit coupling, which is strong on Os, and can change which is lowest.", "r²SCAN can give a metal moments that are too large, or that the real one lacks, and can choose the wrong order."], "caution": "Some of these results are doubtful; see the notes after them.", "values": {"plasma_frequency_eV": 1.37, "rms_fermi_velocity_1e5_m_per_s": 2.4, "resistivity_times_mean_free_path_1e-16_ohm_m2": 68.1, "lowest_plasma_frequency_eV": 0.88, "highest_plasma_frequency_eV": 1.97, "resistivity_times_mean_free_path_along_best_axis_1e-16_ohm_m2": 35.2, "resistivity_times_mean_free_path_along_worst_axis_1e-16_ohm_m2": 155, "spin_polarisation_of_current_percent": 100}, "structure": {"cell": {"a": 5.913, "b": 10.32, "c": 6.186, "beta": 105.23}, "sites": [["Na", "4g", 0, 0.1683, 0], ["Tl", "2c", 0, 0, 0.5], ["Tl", "4h", 0, 0.3309, 0.5], ["Os", "2b", 0, 0.5, 0], ["O", "4i", 0.3081, 0, 0.2146], ["O", "8j", 0.1915, 0.371, 0.1703]], "relaxed_in": "r²SCAN", "starting_structure": "a calculated one from the Alexandria database"}, "ground_state": {"method": "r²SCAN", "program": "dft", "energy_above_hull_meV_per_atom": 13, "magnetic_order": "ferromagnetic"}, "notes_on_the_results": {"notes": ["The plasma frequency is 1.97 eV along c, 0.99 along b and 0.88 normal to the bc plane, with a root mean square of 1.37.", "The resistivity times λ is 35.2 × 10⁻¹⁶ Ω m² at 2° from c, 108 along b and 155 at 2° from the normal to the bc plane, with a harmonic mean of 68.1.", "The mean plasma frequency is 1.37 eV for the majority spin and 0.03 eV for the minority spin, which add in squares. In these sums the two spins have 0.19 and 0.00 states per eV and atom. With one relaxation time, the current's spin polarisation is 100%, in favour of the majority spin.", "In this method it has few carriers, whose number rests on a slight overlap of the bands, so these figures are only rough."]}, "run_times": {"this_property": ["r²SCAN single point with band energies, 5 runs (12 atoms, 600 k-points, spin-polarised): from 17 s (bands at 129 k-points) to 1.7 min (bands at 880 k-points) on 16 vCPUs, summing to 4.6 min.", "BoltzTraP2, band interpolation and Boltzmann transport, 3 runs (12 atoms, 5 bands): from 3 s (129 irreducible k-points) to 5 s (880 irreducible k-points) on 4 vCPUs (AMD EPYC), summing to 12 s.", "Together these used 75 vCPU-minutes."]}}